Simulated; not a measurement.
{"formula": "Sr2InOsO6", "space_group": "P2_1/c", "property": "electric field gradients and quadrupole couplings", "method": {"name": "r²SCAN", "program": "dft", "known_error": "These runs use the DFT code's usual PAW data, as the ground state did."}, "notes": ["The gradients are for atoms at rest. Vzz is the tensor's principal value of largest size. A coupling is the size of eQVzz/h, for the isotope's tabulated quadrupole moment Q (Stone, IAEA, INDC(NDS)-0833, 2021). A site's number counts its element's sites in the structure's order.", "Spin–orbit coupling is left out, which can move the gradients at and beside In and Os. In our tests it moved some heavy elements' by next to nothing, and Bi's in Bi₂Se₃ by over half.", "We haven't compared a gradient at Os with measurement, so the known error doesn't cover it.", "The gradient at Os depends on how its open d shell is filled, which spin–orbit coupling, left out here, can change. In our tests on four salts of Fe with nearly degenerate d orbitals, the splittings were mostly 1.6 to 3 times too large.", "The remaining notes are on the crystal's structure and ground state.", "With spin–orbit coupling a gap in r²SCAN is usually too narrow, so it needn't be nearer the real one than the gap without.", "The magnetic orders were compared without spin–orbit coupling, which is strong on Os, and can change which is lowest.", "r²SCAN can choose the wrong magnetic order, or give one to a crystal that really has none."], "caution": "The crystal's structure or ground state is in some doubt; see the notes after the results.", "values": {"sites": {"Sr": {"Vzz_1e21_V_per_m2": -4.44, "asymmetry": 0.62, "isotope": "87Sr", "quadrupole_coupling_size_MHz": 32.7, "highest_NQR_line_MHz": 5.28}, "In": {"Vzz_1e21_V_per_m2": 0.82, "asymmetry": 0.58, "isotope": "115In", "quadrupole_coupling_size_MHz": 15.2, "highest_NQR_line_MHz": 2.47}, "Os": {"Vzz_1e21_V_per_m2": 1.05, "asymmetry": 0.69, "isotope": "189Os", "quadrupole_coupling_size_MHz": 21.8, "highest_NQR_line_MHz": 11.8}, "O1": {"Vzz_1e21_V_per_m2": 8.7, "asymmetry": 0.04, "isotope": "17O", "quadrupole_coupling_size_MHz": 5.38, "highest_NQR_line_MHz": 1.61}, "O2": {"Vzz_1e21_V_per_m2": 8.67, "asymmetry": 0.05, "isotope": "17O", "quadrupole_coupling_size_MHz": 5.36, "highest_NQR_line_MHz": 1.61}, "O3": {"Vzz_1e21_V_per_m2": 8.6, "asymmetry": 0.05, "isotope": "17O", "quadrupole_coupling_size_MHz": 5.32, "highest_NQR_line_MHz": 1.6}}}, "structure": {"cell": {"a": 5.701, "b": 5.718, "c": 9.858, "beta": 125.16}, "sites": [["Sr", "4e", 0.2566, 0.0318, 0.7502], ["In", "2a", 0, 0, 0], ["Os", "2d", 0.5, 0, 0.5], ["O", "4e", 0.1914, 0.0145, 0.2614], ["O", "4e", 0.263, 0.7049, 0.0361], ["O", "4e", 0.3348, 0.226, 0.0376]], "relaxed_in": "r²SCAN", "starting_structure": "a calculated one from the Materials Project"}, "ground_state": {"method": "r²SCAN", "program": "dft", "energy_above_hull_meV_per_atom": 0, "magnetic_order": "antiferromagnetic"}, "notes_on_the_results": {"notes": ["By Löwdin's projections in the DFT code, Os's d orbitals hold 5.70 electrons, and dxy + dx²−y² − (dxz + dyz)/2 − dz² is 0.00, with z along the axis of Vzz. These counts move charge from anions to cations, so they compare only between sites with like neighbours, and to about 0.03 electron. A positive imbalance makes Vzz more positive, but uneven p orbitals, which aren't counted, often outweigh it.", "The gradients are those of the magnetic state, whose order, uneven filling of the orbitals or slight distortion can give a site a gradient or an asymmetry that the structure's symmetry forbids. Where it makes a site's atoms differ, the largest is given. Vzz runs from +0.91 to +1.05 at Os and from +0.77 to +0.82 at In. An NQR line leaves out the hyperfine field of that order, which would split it.", "The remaining notes are on the crystal's structure and ground state.", "Learned potentials relaxed some other structures of this formula and put them higher, and DFT didn't calculate them, so one may still be lower.", "The ground state's band edges weren't searched for again with spin–orbit coupling, so its gap with that may be too wide.", "Without a U, the gap in r²SCAN of a compound with moments on an open d shell can be several times too narrow."]}, "run_times": {"this_property": ["r²SCAN single point with electric field gradients (40 atoms, 96 k-points, spin-polarised): 2.1 min on 16 vCPUs (Intel Xeon).", "r²SCAN single point (40 atoms, 96 k-points, spin-polarised): 2.5 min on 16 vCPUs (AMD EPYC).", "Together these used 73 vCPU-minutes."]}}